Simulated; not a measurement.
{"what": "The least recoil energy that knocks Cl off a surface, as in sputtering and in the ion step of plasma atomic layer etching", "surface": "Si₀.₅Ge₀.₅(100)-(2×1), with one Cl on each dimer atom", "kick": "It's given to the Cl atom, along the outward normal.", "series": "Other records change the material, its ending, the modifier, its coverage, the kicked atoms or the angle.", "method": "Born–Oppenheimer molecular dynamics in plane-wave PAW DFT, with r²SCAN in VASP, a cutoff of 400 eV and no dipole correction. It has a shifted 2×2 mesh, Gaussian smearing of 0.08 eV, whose free energy it follows, and the PAW files Cl, Ge, H and Si.", "search": "The kicked atoms are given one common velocity, and the rest start still, at 0 K. Velocity Verlet moves them on VASP's forces, with no thermostat and a time step that keeps each move under about 0.1 Å. As bonds stretch, the electrons are solved again from spin-polarised starts, and a lower state is taken. A trial near the threshold then goes back to about where that state became the lower. The energy that it still gains is added to the outward motion of the kicked atoms and their ligands. A trial ends once the leading atom has turned back, or has come clear, with whatever it carries, by 2.5 Å more than the covalent radii's sum and at least 4 Å, or by 0.8 Å less once it's over the whole slab and pulled by under 0.2 eV/Å. One that does neither in 1.6 ps or 700 steps, or that nears the slab's next image, counts as not leaving. One that is clear counts as leaving if it has energy to spare. That is its kinetic energy along the normal, less the binding that remains and the numerical drift of the total energy, of which a hot molecule, or one with atoms that weren't kicked, is charged only its rise's share. The binding comes from the slab and the fragment calculated apart, each neutral and as it stands. Kicks are tried until one that takes it off and one that doesn't lie within 6%. That assumes that a stronger kick never does less, which can fail where the atom runs into others or can take them with it. Where that seemed likely, a weaker kick was tried too.", "limits": "This is one site and one direction, and counts only the first flight. What leaves is taken to be neutral, and the electrons stay in their lowest state that was found. Their total spin is free to change, which a real flight may be too quick for, and would then cost more. There are no vibrations, which would spread the threshold, and no spin–orbit coupling, which would lower it for a heavy open-shell atom. It isn't the ion energy at which sputtering begins, since an ion passes on only part of its energy, and that has to be turned outwards.", "check_against_measurements": "Three thresholds in r²SCAN were checked against electron-beam damage. A threshold's largest part is the energy to free an atom, which was checked by 24 elements' cohesive energies, without zero-point or spin–orbit terms. In r²SCAN those are a mean of 0.36 eV (6%) off, and the differences between elements 0.51 eV (25%), of which 94% have the right sign. The three thresholds meet the marks that were set beforehand, and those differences miss theirs, of 20%. Neither check has a surface of this sort, so it's unchecked.", "slab": "Cl₈Ge₂₈H₁₆Si₂₈, over 122 Å². The slab was cut from the bulk crystal, with 7 atomic layers and an H-capped back. The lowest 2 layers and their H are held. The alloy is one random arrangement, with each layer half Ge and every dimer Si–Ge, whereas Ge gathers at a real face. Its lattice is r²SCAN+rVV10's, from our DFT code. Its free atoms were relaxed in r²SCAN in VASP, to a largest force of 0.04 eV/Å.", "threshold_in_r²SCAN": {"eV": 5.14, "between_eV": [5.003, 5.278], "found": "where the spare energy vanishes, by interpolation", "the_Cl_leaves_just_above_it_as": "Cl", "ratio_to_the_frozen_removal_energy": 1.26}, "the_kicked_atoms": {"about": "In r²SCAN, before the kick. Bonds are judged by distance, up to 1.25 times the covalent radii's sum, but none is counted between a compound's cations, and only one for an H on a non-metal. Bader's charges scatter by about 0.1 e between like atoms, and divide a bond between the host's own atoms unreliably.", "kicked_mass_Da": 35.5, "depth_of_the_Cl_under_the_highest_atom_Å": 0.11, "bonds_to_the_rest_Å": {"Cl–Si": [2.04]}, "Bader_charges_e": {"the_kicked_Cl": -0.73, "mean_of_the_atoms_that_hold_it": {"Si": 1.02}}, "the_slab's_gap_on_these_k_points_eV": 1.51}, "frozen_removal_energy": {"about": "The energy to take the kicked atoms far away with every atom frozen, theirs and the slab's, as single points on the r²SCAN structure. The slab and the free atoms are each neutral, and each the lowest that a few starting spins led to. The other methods start from r²SCAN's electronic states, and only rVV10 has long-range dispersion. Nothing relaxes, so it's more than a desorption energy.", "eV": {"r²SCAN": 4.08, "r²SCAN+rVV10": 4.2, "PBEsol": 4.34, "RPBE": 3.79, "HSE06": 4.07}, "the_methods": "agree that it costs energy", "spread_eV": 0.55, "spread_%_of_r²SCAN's": 13.4, "moments_in_r²SCAN_μB": {"free Cl": 1, "the slab that is left": 1.0}}, "trials_in_r²SCAN": [{"kick_eV": 5.003, "outcome": "Cl comes clear, but would fall back", "after_fs": 121, "steps_calculated": 43, "highest_rise_Å": 2.69, "kinetic_energy_along_the_normal_eV": 0.1, "binding_that_remains_eV": 0.28, "spare_eV": -0.17, "gained_by_changes_of_spin_state_eV": 0.02, "drift_of_the_total_energy_%_of_the_kick": -0.2}, {"kick_eV": 5.278, "outcome": "Cl leaves", "after_fs": 94, "steps_calculated": 35, "highest_rise_Å": 2.71, "kinetic_energy_along_the_normal_eV": 0.43, "binding_that_remains_eV": 0.24, "spare_eV": 0.17, "gained_by_changes_of_spin_state_eV": 0.03, "drift_of_the_total_energy_%_of_the_kick": 0.4}, {"kick_eV": 6.015, "outcome": "Cl leaves", "after_fs": 75, "steps_calculated": 32, "highest_rise_Å": 2.81, "kinetic_energy_along_the_normal_eV": 1.36, "binding_that_remains_eV": 0.22, "spare_eV": 1.11, "gained_by_changes_of_spin_state_eV": 0.06, "drift_of_the_total_energy_%_of_the_kick": 0.4}], "the_slowest_flight_that_left": {"about": "In r²SCAN, after the kick of 5.278 eV. The rise, the kinetic energy and the pull are along the normal, for the centre of mass of the kicked atoms with any ligands that hung on them, less any that have broken away. Their moment is that within the PAW spheres, which hold only part of it.", "columns": ["fs", "rise_Å", "kinetic_energy_eV", "the_cell's_potential_energy_eV", "pull_back_eV_per_Å", "moment_μB"], "rows": [[10.02, 0.52, 4.24, 0.99, 2.86, 0.0], [22.23, 1.05, 2.79, 2.22, 2.5, 0.0], [37.58, 1.57, 1.62, 3.29, 1.96, 0.0], [58.19, 2.08, 0.82, 4.15, 1.04, 0.39], [82.04, 2.52, 0.5, 4.3, 0.46, 0.51]], "hardest_pull_eV_per_Å": 2.86, "at_a_rise_of_Å": 0.52, "as_Cl_comes_clear": {"angle_from_the_normal_deg": 22, "kinetic_energy_of_its_sideways_motion_eV": 0.07, "kinetic_energy_of_the_slab_eV": 0.45, "largest_move_of_an_atom_of_the_slab_Å": 0.53}}, "least_energy_of_a_particle_that_could_give_the_kick": {"about": "By the kinematics of one elastic head-on collision, from the r²SCAN threshold. They hold only for one direct hit from behind the atom, as by an electron that has crossed a thin foil, and aren't thresholds for a plasma's ions.", "an_ion_eV": {"He": 14.1, "Ne": 5.56, "Ar": 5.16, "Kr": 6.15, "Xe": 7.68}, "an_electron_keV": 77.2}, "tests_of_the_method": {"The frozen removal energy in r²SCAN on a Γ-centred 3×3 mesh": {"eV": 4.08, "difference_eV": 0.0, "difference_%": 0.0}}, "structure": {"about": "In Å, with atoms counted from 0.", "cell": [[11.067, 0.0, 0.0], [0.0, 11.067, 0.0], [0.0, 0.0, 25.2]], "symbols": ["Si", "Si", "Ge", "Si", "Ge", "Si", "Ge", "Ge", "Ge", "Si", "Ge", "Si", "Si", "Si", "Ge", "Ge", "Si", "Ge", "Ge", "Si", "Ge", "Si", "Si", "Ge", "Si", "Ge", "Si", "Ge", "Si", "Ge", "Ge", "Si", "Ge", "Si", "Si", "Ge", "Si", "Ge", "Ge", "Si", "Ge", "Si", "Si", "Ge", "Ge", "Ge", "Si", "Si", "Si", "Ge", "Si", "Ge", "Si", "Ge", "Si", "Ge", "H", "H", "H", "H", "H", "H", "H", "H", "H", "H", "H", "H", "H", "H", "H", "H", "Cl", "Cl", "Cl", "Cl", "Cl", "Cl", "Cl", "Cl"], "positions": [[8.3, 5.533, 2.954], [0.0, 8.3, 2.954], [8.3, 0.0, 2.954], [0.0, 2.767, 2.954], [2.767, 5.533, 2.954], [5.533, 8.3, 2.954], [2.767, 0.0, 2.954], [5.533, 2.767, 2.954], [9.683, 4.15, 4.337], [1.383, 6.917, 4.337], [9.683, 9.683, 4.337], [1.383, 1.383, 4.337], [4.15, 4.15, 4.337], [6.917, 6.917, 4.337], [4.15, 9.683, 4.337], [6.917, 1.383, 4.337], [0.048, 5.514, 5.697], [2.753, 8.28, 5.735], [0.002, 0.044, 5.757], [2.724, 2.806, 5.667], [5.536, 5.533, 5.717], [8.258, 8.3, 5.681], [5.546, 11.048, 5.709], [8.331, 2.743, 5.78], [1.365, 4.125, 7.12], [4.163, 6.923, 7.209], [1.401, 9.703, 7.06], [4.114, 1.383, 6.987], [6.938, 4.165, 7.062], [9.659, 6.897, 6.987], [6.904, 9.665, 7.156], [9.715, 1.402, 7.216], [2.729, 5.492, 8.589], [5.537, 8.306, 8.631], [2.768, 11.055, 8.376], [5.537, 2.774, 8.367], [8.278, 5.54, 8.375], [11.054, 8.321, 8.365], [8.338, 11.06, 8.613], [0.035, 2.765, 8.564], [4.219, 4.099, 9.932], [6.969, 6.846, 9.847], [4.104, 9.768, 9.846], [6.834, 1.415, 9.926], [9.654, 4.227, 9.862], [1.295, 6.963, 9.918], [9.774, 9.629, 9.896], [1.434, 1.296, 9.824], [6.038, 5.096, 11.123], [8.815, 7.779, 11.086], [5.014, 0.444, 11.127], [7.759, 3.326, 11.128], [10.549, 6.035, 11.148], [2.246, 8.88, 11.09], [0.48, 10.609, 11.078], [3.271, 2.182, 11.109], [7.489, 4.716, 2.039], [9.122, 6.337, 2.039], [0.82, 9.111, 2.042], [10.248, 7.492, 2.04], [7.464, 10.232, 2.009], [9.13, 0.837, 2.006], [10.255, 1.961, 2.027], [0.814, 3.578, 2.035], [3.593, 6.368, 2.0], [1.926, 4.693, 2.019], [6.348, 9.117, 2.04], [4.722, 7.494, 2.027], [1.931, 10.231, 2.012], [3.596, 0.844, 2.008], [6.37, 3.603, 2.013], [4.704, 1.918, 2.013], [5.554, 5.623, 13.038], [8.259, 8.315, 13.113], [5.497, 11.002, 13.046], [8.271, 2.845, 13.179], [11.012, 5.539, 13.074], [2.754, 8.396, 13.142], [11.05, 0.068, 12.993], [2.718, 2.684, 13.144]], "held_atoms": [0, 1, 2, 3, 4, 5, 6, 7, 8, 9, 10, 11, 12, 13, 14, 15, 56, 57, 58, 59, 60, 61, 62, 63, 64, 65, 66, 67, 68, 69, 70, 71], "kicked_atoms": [76], "direction_of_the_kick": [0, 0, 1], "moves_of_over_0.2_Å_by_the_end_of_the_trial_at_5.278_eV": {"Ge 44": [0.11, 0.09, 0.23], "Ge 45": [-0.1, -0.11, 0.22], "Ge 49": [0.08, -0.08, 0.18], "Si 52": [0.05, -0.05, 0.52], "Cl 76": [-0.29, 0.32, 2.71]}}, "run_times": ["r²SCAN relaxation in VASP (80 atoms): 343 s on 32 vCPUs (AMD EPYC).", "single point in VASP (r²SCAN), 7 runs (79 to 80 atoms): 155 to 484 s each on 32 vCPUs (AMD EPYC, Intel Xeon).", "single points of a free atom or molecule in VASP, in several spin states (r²SCAN) (1 atoms): 31 s on 16 vCPUs (AMD EPYC).", "a leg of a r²SCAN trajectory in VASP, 5 runs (80 atoms): 933 to 4,681 s each on 32 vCPUs (AMD EPYC, Intel Xeon).", "single points in VASP (r²SCAN, r²SCAN+rVV10, PBEsol, RPBE), 2 runs (79 to 80 atoms): 172 to 485 s each on 32 vCPUs (AMD EPYC).", "single points of a free atom or molecule in VASP, in several spin states (r²SCAN, r²SCAN+rVV10, PBEsol, RPBE) (1 atoms): 41 s on 16 vCPUs (AMD EPYC).", "r²SCAN single point in VASP, with Bader's charges by critic2 (80 atoms): 169 s on 32 vCPUs (AMD EPYC).", "single points in VASP (r²SCAN, HSE06), 2 runs (79 to 80 atoms): 999 to 1,574 s each on 32 vCPUs (AMD EPYC, Intel Xeon).", "single points of a free atom or molecule in VASP, in several spin states (r²SCAN, HSE06) (1 atoms): 42 s on 16 vCPUs (Intel Xeon)."]}